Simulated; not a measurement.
{"formula": "Cu4NiS4", "space_group": "I-42m", "property": "relaxed structure and formation energy", "method": {"name": "r²SCAN", "program": "dft", "known_error": "On magnetic metals in our tests, it missed measured formation enthalpies by 0.08 eV per atom and volumes by 2% on average. Its competing phases and elements may have used one too. Put on one zero, their energies agreed within 0.13 meV per atom in nine of ten, but about one magnetic run in fifty ended in another state."}, "notes": ["A learned potential took the relaxation's first steps, and DFT finished it. No distortion of lower symmetry was looked for, except any that an order of spins or orbitals brings, so the crystal may be unstable against one.", "The hull is built from a list of measured and predicted phases of these elements, in the same method. Most of those were relaxed by a learned potential and then loosely by DFT, which in a few left the potential's cell as it was.", "In our tests the cohesive energies of 22 transition metals missed by 0.4 eV per atom on average, and a compound carries its elements' errors in proportion.", "The states at the Fermi level are averaged over about 0.1 eV.", "A label such as Cu1 counts that element's sites, in the structure's order.", "The formation energy is relative to fcc Cu, ferromagnetic fcc Ni and orthorhombic S₈.", "Our list of phases has no other structure of this formula, so none was compared.", "r²SCAN can give a metal moments that are too large, or that the real one lacks, and can choose the wrong order."], "structure": {"cell": {"a": 5.278, "c": 10.484}, "sites": [["Cu", "4c", 0, 0.5, 0], ["Cu", "4e", 0, 0, 0.2532], ["Ni", "2a", 0, 0, 0], ["S", "8i", 0.2471, 0.2471, 0.1253]], "relaxed_in": "r²SCAN", "before_relaxation": {"source": "a calculated one from the Alexandria database", "space_group": "I-42m", "cell": {"a": 5.299, "c": 10.604}, "sites": [["Cu", "4c", 0, 0.5, 0], ["Cu", "4e", 0, 0, 0.2501], ["Ni", "2a", 0, 0, 0], ["S", "8i", 0.2489, 0.2489, 0.125]]}}, "values": {"formation_energy_eV_per_atom": -0.289, "energy_above_hull_meV_per_atom": 35, "cohesive_energy_eV_per_atom": 3.85, "band_gap_eV": 0.0, "states_at_fermi_level_per_eV_per_atom": 0.6, "unenhanced_sommerfeld_coefficient_mJ_per_K2_per_mol_of_atoms": 1.42, "density_g_per_cm3": 5.02, "volume_Å3_per_atom": 16.23, "magnetic_order": "antiferromagnetic", "kind_of_order_is_decided_in_this_method": true, "net_moment_μB_per_formula_unit": 0.0, "dimensions_of_bonding": 3, "is_polar": false, "nearest_neighbours_Å": {"Ni–S": 2.26, "Cu–S": 2.28}, "neighbours": {"Cu1": "4 S at 2.28 Å and 2 Ni at 2.64 Å [CuS₄ tetrahedron]", "Cu2": "4 S at 2.28 Å and 1 Ni at 2.65 Å [CuS₄ tetrahedron]", "Ni": "4 S at 2.26 Å and 6 Cu (4 at 2.64 and 2 at 2.65 Å) [NiS₄ tetrahedron]", "S": "1 Ni at 2.26 Å and 4 Cu at 2.28 Å"}, "shortest_distances_of_other_pairs_Å": {"Cu–Cu": 3.7}, "lowest_mixture_of_other_formulas": [{"formula": "Cu3S2", "space_group": "P-42_1m", "share_of_atoms": 0.741, "formation_energy_eV_per_atom": -0.267, "structure_is_by_analogy": true}, {"formula": "Ni3S4", "space_group": "Fd-3m", "share_of_atoms": 0.259, "formation_energy_eV_per_atom": -0.484, "structure_is_from": "the Materials Project"}], "energy_above_that_mixture_meV_per_atom": 35}, "notes_on_the_results": {"notes": ["Through its 4 S, Cu1 shares edges with 2 Ni, and corners with 12 Cu (Cu–S–Cu 108 to 110°). Through its 4 S, Cu2 shares an edge with 1 Ni, and corners with 12 Cu (Cu–S–Cu 108 to 110°) and 2 Ni. Through its 4 S, Ni shares edges with 6 Cu, and corners with 4 Cu.", "The relaxed crystal is itself among the listed phases, one from Alexandria."]}, "run_times": {"relaxation_and_ground_state": ["The learned potential PET-OMat, first guess at the structure, which DFT may not use (9 atoms): 13 s on 4 vCPUs (Intel Xeon).", "r²SCAN single point, 12 runs: from 13 s (9 atoms, 75 k-points, spin-polarised) to 41 s (9 atoms, 600 k-points, spin-polarised) on 4 vCPUs (AMD EPYC), summing to 4.7 min.", "r²SCAN single point, 4 runs (18 atoms, spin-polarised): from 22 s (196 k-points, light settings) to 53 s (256 k-points, light settings) on 16 vCPUs, summing to 2.3 min.", "r²SCAN relaxation (9 atoms, 245 k-points, spin-polarised, 6 steps): 21 s on 16 vCPUs (AMD EPYC).", "r²SCAN single point with band energies (18 atoms, 300 k-points, bands at 108 k-points, spin-polarised): 66 s on 16 vCPUs (AMD EPYC).", "Together these used 79 vCPU-minutes."]}}